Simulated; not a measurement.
{"step": "CH2C(CH2)CH2O* → tmm* + O*", "abbreviations": {"tmm": "trimethylenemethane, C4H6"}, "face": "Ru(10-15)", "about": "Part of a network of reactions for the thermal atomic layer deposition of Ru on itself. The slab was cut from the crystal at rev-vdW-DF2's lattice (a = 2.711, c = 4.276 Å), and is 7.2 Å thick, with its lowest 50% of atoms held. It has narrow (0001) terraces, between steps of both close-packed sorts. In rev-vdW-DF2's tests of this slab with Cl, CO and an adatom, a finer k-mesh than the energies' moved an energy of adsorption by up to 0.01 eV (0.6%), a wider cell (where the site was the same) by 0.01 eV (0.6%), and more held layers by 0.13 eV (7.0%), where the percentages are of those energies' mean size.", "method": "Plane-wave PAW DFT in our DFT code. rev-vdW-DF2 made the structures and vibrations, from starts that learned potentials proposed, and r²SCAN+rVV10, optB88-vdW and RPBE are single points on those structures. optB88-vdW is close kin to rev-vdW-DF2, so their agreement shows little, and RPBE has no dispersion, so it binds large fragments too weakly. A star marks what is adsorbed. Each fragment is alone in its cell on a clean face, where a film that grows is crowded and rough. Energies are electronic, with no zero-point energy unless they say so. The slab is Ru80, with its lowest 40 atoms held, in a cell of 1.35 nm² by 25 Å, with a dipole correction. Its k-mesh is 2×2 shifted for structures and 3×3 for energies, which are extrapolated from a Gaussian smearing of 0.2 eV. Each energy had a search for lower electronic states. rev-vdW-DF2's also tested for a magnet, and the other methods have spin only where it found one. Wavenumbers are with the slab held still, so by the reduced mass the stretch of a bond to one of its atoms is too low, by up to about half where that atom is much the lighter. Reactants and products are each at their lowest found, and apart, from runs that aren't among those timed here. Atoms count as bonded within 1.22 times the sum of their covalent radii plus 0.1 Å, and hollows of different stacking aren't told apart.", "search": "The learned potential PET-MAD began 18 scans and 40 guesses with the bonds half made, and refined the lowest, which it also tried at 24 other places. Another learned potential climbed from 32 copies of the lowest tops. DFT tried 4 of the lowest paths, and a lower one may exist. Moves between sites and conformers are taken to be faster than the step. One calculator jumped between all these structures, which is the likely cause of any warning on its trajectory's energy.", "known_errors": ["Against 15 barriers of small molecules on Ru, Rh, Ir and NiAl, derived from measurements (three are those of functionals that match molecular beams, one of them RPBE), the mean absolute error was 0.41 eV (46% of the mean size) in rev-vdW-DF2, 0.50 (55%) in r²SCAN+rVV10, 0.35 (39%) in optB88-vdW and 0.16 (18%) in RPBE. On average rev-vdW-DF2 put the 7 from the gas 0.56 eV (77%) too low, the 5 splittings on the surface 0.29 eV (31%) too low and the 3 recombinations 0.28 eV (22%) too high. In rev-vdW-DF2, 29 differences between them of over 0.2 eV (0.87 on average) were 58% off, and 86% had the right sign. So rev-vdW-DF2 missed our pass mark (0.2 eV and 25%, with differences under 50% off and 85% right in sign). RPBE met it. Trends between faces are barely tested. No measured case had a halogen, a precursor or a large ligand, or was on Mo or a silicide.", "A random 162 steps were searched again on PET-MAD alone, about three times as hard and from another seed. In rev-vdW-DF2 its top was over 0.1 eV lower (about 14% of a typical barrier) in 24, and that much higher in 11. Only 10 of the lower ones were converged saddles that lead to the products, and those were at most 0.5 eV lower.", "As a test of the program alone, VASP made r²SCAN+rVV10 single points on the same structures for 1099 steps of smaller fragments without spin. Its barriers differed from our DFT code's by a mean 0.004 eV (0.6% of their mean size), and by at most 0.03."], "outcome": "The top is a saddle that was converged on DFT's forces, with a negative curvature along its mode. DFT relaxations from its two sides gave the structures before and after it. Those could stop at 0.05 eV/Å, so either may be a shelf and no true minimum.", "top_above_the_reactants_eV": {"rev-vdW-DF2": 0.76, "r²SCAN+rVV10": 0.89, "optB88-vdW": 0.75, "RPBE": 0.94, "range": "0.19 eV, 23% of their mean size (0.14 eV without RPBE)"}, "reaction_energy_eV": {"rev-vdW-DF2": -1.19, "r²SCAN+rVV10": -1.25, "optB88-vdW": -1.2, "RPBE": -1.12, "range": "0.13 eV, 11% of their mean size (0.06 eV without RPBE)", "signs": "agree"}, "rates": {"about": "By transition-state theory, at kT/h over the highest in free energy of the top and the two sides, with no tunnelling, diffusion or count of equivalent paths. Where two fragments meet, a constant is per site, and is to be multiplied by both coverages. The adsorbate's atoms vibrate harmonically on a rigid slab, with imaginary modes and those under 50 cm⁻¹ raised to that, which understates the entropy of what is loosely bound.", "°C": [200, 300, 400], "forward": {"rev-vdW-DF2_zero_point_change_to_the_top_eV": -0.09, "rev-vdW-DF2_prefactor_over_the_top_at_300_°C_per_s": "5.8e+12", "log10_rate_constant_per_s": {"rev-vdW-DF2": [5.6, 6.9, 7.8], "r²SCAN+rVV10": [4.2, 5.8, 6.9], "optB88-vdW": [5.7, 7.0, 7.9], "RPBE": [3.7, 5.4, 6.5], "range": [2.0, 1.6, 1.4], "range_without_RPBE": [1.5, 1.2, 1.0]}}, "backward": {"rev-vdW-DF2_zero_point_change_to_the_top_eV": -0.05, "rev-vdW-DF2_prefactor_over_the_top_at_300_°C_per_s": "7.9e+12", "log10_rate_constant_per_s": {"rev-vdW-DF2": [-7.4, -3.8, -1.3], "r²SCAN+rVV10": [-9.4, -5.4, -2.7], "optB88-vdW": [-7.4, -3.8, -1.3], "RPBE": [-8.5, -4.7, -2.1], "range": [2.0, 1.6, 1.4], "range_without_RPBE": [2.0, 1.6, 1.4]}}}, "in_rev-vdW-DF2": {"apart": {"CH2C(CH2)CH2O*": "C to 2 Ru; C to 1 Ru (×2); O to 1 Ru", "tmm*": "C to 1 Ru (×3)", "O*": "O to 2 Ru"}, "along_the_path": {"before": {"eV_against_the_top_on_the_structures_mesh": -0.56, "parting_C8–O11_Å": 1.45, "bonded": "C to 2 Ru (×2); C to 1 Ru; O to 3 Ru"}, "top": {"eV_against_the_top_on_the_structures_mesh": 0.0, "parting_C8–O11_Å": 2.04, "bonded": "C to 2 Ru (×2); C to 1 Ru; O to 3 Ru"}, "after": {"eV_against_the_top_on_the_structures_mesh": -0.53, "parting_C8–O11_Å": 2.78, "bonded": "C to 2 Ru (×2); C to 1 Ru (×2); O to 3 Ru"}}, "at_the_top": {"bonds_to_the_slab_Å": {"C1–Ru(s)": [2.25, 2.4], "C4–Ru(s)": [2.16], "C5–Ru(s)": [2.26, 2.39], "O11–Ru(s)": [2.07, 2.08, 2.08]}, "own_bonds_Å": {"C1–C4": 1.48, "C4–C5": 1.48, "C4–C8": 1.41}, "bader_charge_e": -1.08, "bader_charges_e": {"C1": -0.24, "C4": -0.07, "C5": -0.24, "C8": 0.09, "O11": -0.85}, "work_function_eV": {"clean": 4.87, "with_it": 4.41}, "d_band_centre_of_the_bonded_atoms_when_clean_eV": -1.43, "largest_move_of_a_slab_atom_Å": 0.07, "wavenumbers_cm-1": "243i 82 118 173 313 314 345 349 372 392 396 574 650 666 773 816 885 927 972 978 985 1011 1245 1329 1362 1376 1440 2805 2811 3045 3048 3057 3154", "structure_Å": "C1 0.00 0.00 1.80; H2 0.97 0.12 2.29; H3 -0.47 -0.99 2.02; C4 -0.92 1.14 1.92; C5 -0.29 2.47 1.80; H6 0.68 2.58 2.29; H7 -0.98 3.32 2.02; C8 -2.32 0.98 2.07; H9 -2.92 1.85 2.35; H10 -2.71 0.00 2.34; O11 -3.41 0.87 0.36; Ru(s) -0.12 1.23 -0.08; Ru(s) 0.19 -1.45 -0.11; Ru(s) -0.39 3.91 -0.11; Ru(s) -2.40 0.98 -1.44; Ru(s) -4.72 2.08 -0.71; Ru(s) -4.43 -0.59 -0.71"}}, "run_times": ["a search for a fragment's poses with the learned potential PET-MAD (91 atoms): 562 s on 16 vCPUs (AMD EPYC).", "a search for a step's saddles with the learned potential PET-MAD (91 atoms): 1,193 s on 16 vCPUs (AMD EPYC).", "rev-vdW-DF2 search for a saddle and its ends in our DFT code, with the learned potential PET-MAD choosing the steps, 2 runs (91 atoms): 733 to 4,066 s each on 16 vCPUs (Intel Xeon).", "rev-vdW-DF2 relaxation of a slab in our DFT code (80 atoms): 45 s on 16 vCPUs (AMD EPYC).", "rev-vdW-DF2 single point on a slab in our DFT code, with a search for lower electronic states, 3 runs (80 to 91 atoms): 31 to 755 s each on 16 vCPUs (AMD EPYC).", "r²SCAN+rVV10 single point on a slab in our DFT code, with a search for lower electronic states, 2 runs (80 to 91 atoms): 170 to 272 s each on 16 vCPUs (AMD EPYC).", "optB88-vdW single point on a slab in our DFT code, with a search for lower electronic states, 2 runs (80 to 91 atoms): 45 to 115 s each on 16 vCPUs (AMD EPYC, Intel Xeon).", "RPBE single point on a slab in our DFT code, with a search for lower electronic states, 2 runs (80 to 91 atoms): 39 to 172 s each on 16 vCPUs (AMD EPYC, Intel Xeon).", "searches for saddles and their ends with a learned potential, and not DFT (91 atoms): 20 s on one shared H100.", "rev-vdW-DF2 force constants of an adsorbate by finite differences in our DFT code, 2 runs (91 atoms): 862 to 2,533 s each on 16 vCPUs (AMD EPYC, Intel Xeon)."]}